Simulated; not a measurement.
{"formula": "C13H16N2S", "space_group": "P-1", "property": "effective masses", "method": {"name": "r²SCAN+rVV10 without spin–orbit coupling or phonons, as the bare bands' conductivity masses, averaged over each edge's carriers at 300 K", "program": "The DFT code and BoltzTraP2 26.3.1"}, "notes": ["A carrier's mass is the harmonic mean over directions.", "The distance to the next band is the least at one k-point, among the states within 0.1 eV of the edge.", "Coordinates of k are in the reciprocal axes of the conventional cell.", "The remaining notes are on the crystal's structure and ground state.", "In a crystal of molecules, the gap in r²SCAN+rVV10 was typically 35 to 45% narrower than by G₀W₀ in our tests."], "structure": {"cell": {"a": 8.296, "b": 8.566, "c": 10.02, "alpha": 109.97, "beta": 102.89, "gamma": 107.19}, "sites": [["C", "2i", 0.0441, 0.4563, 0.2437], ["C", "2i", 0.0554, 0.4691, 0.8149], ["C", "2i", 0.1007, 0.1923, 0.8021], ["C", "2i", 0.127, 0.1578, 0.9291], ["C", "2i", 0.1889, 0.1448, 0.7021], ["C", "2i", 0.1972, 0.8255, 0.3144], ["C", "2i", 0.2316, 0.5639, 0.3597], ["C", "2i", 0.242, 0.0733, 0.9561], ["C", "2i", 0.2427, 0.577, 0.9305], ["C", "2i", 0.2333, 0.5828, 0.518], ["C", "2i", 0.3033, 0.0599, 0.7292], ["C", "2i", 0.3293, 0.0235, 0.8555], ["C", "2i", 0.3618, 0.4795, 0.3162], ["H", "2i", 0.0142, 0.6886, 0.79], ["H", "2i", 0.0567, 0.1964, 1.0053], ["H", "2i", 0.1432, 0.6459, 0.551], ["H", "2i", 0.1664, 0.1709, 0.6024], ["H", "2i", 0.1881, 0.4487, 0.5171], ["H", "2i", 0.2521, 0.5594, 0.0346], ["H", "2i", 0.2622, 0.0469, 0.056], ["H", "2i", 0.2793, 0.7205, 0.9593], ["H", "2i", 0.3423, 0.5368, 0.8892], ["H", "2i", 0.3193, 0.3435, 0.3109], ["H", "2i", 0.372, 0.0211, 0.6515], ["H", "2i", 0.365, 0.4691, 0.2053], ["H", "2i", 0.3698, 0.6665, 0.603], ["H", "2i", 0.418, 0.9558, 0.8742], ["H", "2i", 0.4279, 0.8282, 0.4328], ["H", "2i", 0.4983, 0.5633, 0.4009], ["N", "2i", 0.0179, 0.7206, 0.2282], ["N", "2i", 0.2964, 0.7454, 0.3634], ["S", "2i", 0.293, 0.0478, 0.3536]], "relaxed_in": "r²SCAN+rVV10", "starting_structure": "a measured one from the Crystallography Open Database"}, "values": {"electron_mass_mₑ": 5.0, "electron_masses_by_direction_mₑ": {"at 7° from a": 3.2, "at 12° from b": 4.3, "at 5° from the normal to the ab plane": 20}, "electron_density_of_states_mass_mₑ": 4.7, "effective_density_of_conduction_states_at_300_K_per_cm3": 2.5e+20, "conduction_bottom_at": "zone-boundary point k = (0, 0, 0.5)", "distance_to_the_next_conduction_band_eV": 0.02, "hole_mass_mₑ": 7.3, "hole_masses_by_direction_mₑ": {"at 5° from c": 3.5, "at 13° from the normal to the ac plane": 9.9, "at 15° from a": 33}, "hole_density_of_states_mass_mₑ": 6.6, "effective_density_of_valence_states_at_300_K_per_cm3": 4.3e+20, "valence_top_at": "zone-boundary point k = (0, 0.5, −0.5)", "distance_to_the_next_valence_band_eV": 0.06}, "ground_state": {"method": "r²SCAN+rVV10", "program": "dft", "energy_above_hull_meV_per_atom": 151, "magnetic_order": "none"}, "notes_on_the_results": {"notes": ["The remaining notes are on the crystal's structure and ground state.", "Its volume ends 7% smaller than in the measured structure from which it began. The calculation leaves out thermal and zero-point expansion."], "on_the_method": {"known_error": "We have no test on crystals of molecules or on bands as narrow as its electrons' and holes', whose masses depend strongly on the functional, and whose real carriers often hop as small polarons."}}, "run_times": {"this_property": ["r²SCAN+rVV10 single point with band energies, 5 runs (64 atoms, 18 k-points): from 12 s (bands at 51 k-points) to 45 s (bands at 320 k-points) on 16 vCPUs (AMD EPYC), summing to 2.4 min.", "BoltzTraP2, band interpolation and Boltzmann transport (64 atoms, 9 bands, 329 irreducible k-points): 5 s on 4 vCPUs (AMD EPYC).", "Together these used 38 vCPU-minutes."]}}